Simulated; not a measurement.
{"formula": "Ti5Sn2", "space_group": "C2/m", "property": "magnetic ground state among collinear orders", "method": {"name": "r²SCAN", "program": "dft", "known_error": "On metals with no moment on V to Ni or in an f shell in our tests, it told rightly whether a magnet has a net moment or is an antiferromagnet in 4 of 7, gave moments to 7 of 18 that have no magnetic order, and made weak magnets' moments several times too large. Its competing phases and elements may have used any of our builds. Put on one zero, their energies agreed within 0.13 meV per atom in nine of ten, but about one magnetic run in fifty ended in another state."}, "notes": ["The moments are spins alone, and a site's is that within a sphere whose radius is about 0.4 of its atom's shortest bond.", "A label such as Ti1 counts that element's sites, in the structure's order.", "The values with spin–orbit coupling rest on a further run, with no atom moved and the spins started along c. All the others leave it out.", "r²SCAN can give a metal moments that are too large, or that the real one lacks, and can choose the wrong order."], "caution": "Some of these results are doubtful; see the notes after them.", "values": {"magnetic_order": "antiferromagnetic", "kind_of_order_is_decided_in_this_method": true, "net_moment_μB_per_formula_unit": 0.0, "site_moments_μB": {"Ti1": [0.88, -0.88], "Ti2": [0.5, -0.5], "Ti3": [0.58, -0.58]}, "with_spin_orbit": {"sizes_of_spin_moments_μB": {"Ti": {"from": 0.49, "to": 0.89}}}, "without_it_on_the_same_k_points": {"sizes_of_spin_moments_μB": {"Ti": {"from": 0.49, "to": 0.89}}}, "list_of_orders": [{"order": "the ground state's order (spins opposed in half of the Ti1–Ti3 pairs at 2.84 Å, half of the Ti2–Ti3 pairs at 2.87 Å, half of the Ti3–Ti3 pairs at 2.89 Å, all of the Ti2–Ti2 pairs at 3.11 Å and all of the Ti1–Ti2 pairs at 3.16 Å)", "energy_meV_per_magnetic_atom": -5.3}, {"order": "spins opposed in all of the Ti1–Ti3 pairs at 2.84 Å, none of the Ti2–Ti3 pairs at 2.87 Å, all of the Ti3–Ti3 pairs at 2.89 Å, none of the Ti2–Ti2 pairs at 3.11 Å and all of the Ti1–Ti2 pairs at 3.16 Å (0.2 to 0.9 μB on Ti)", "energy_meV_per_magnetic_atom": -1.3}, {"order": "parallel spins (0.3 to 0.6 μB on Ti)", "energy_meV_per_magnetic_atom": 0}]}, "structure": {"cell": {"a": 9.786, "b": 3.758, "c": 6.989, "beta": 96.17}, "sites": [["Ti", "2a", 0, 0, 0], ["Ti", "4i", 0.1449, 0, 0.4251], ["Ti", "4i", 0.2921, 0, 0.8626], ["Sn", "4i", 0.4217, 0, 0.2772]], "relaxed_in": "r²SCAN", "starting_structure": "a calculated one from the Alexandria database"}, "ground_state": {"method": "r²SCAN", "program": "dft", "energy_above_hull_meV_per_atom": 32}, "notes_on_the_results": {"notes": ["By their coarse meshes of k-points, the list's energies can be several meV off.", "Spins are opposed in half of the Ti1–Ti3 pairs at 2.86 Å and in half of the Ti2–Ti3 pairs at 2.87 Å.", "This is the lowest state found from 29 collinear starts. The list's distances and energies, per Ti, are from rougher runs with fewer k-points, on the structure relaxed from parallel spins. With the two compared states relaxed and with the full k-points, this state lies 7.2 meV per Ti below parallel spins. The list leaves out further states, from +2.6 up.", "In its magnetic order, a distortion strains the crystal by up to 0.4% and shifts atoms by up to 0.02 Å, which is averaged out in the structure that is given."]}}